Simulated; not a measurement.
{"formula": "BaSO4", "space_group": "Pnma", "property": "the elastic constants, and the bulk, shear and Young's moduli", "method": {"name": "small strains, starting from the crystal as relaxed in revPBE+D3", "program": "our DFT code", "run_in": "revPBE+D3", "as_run": ["Our DFT code strained the relaxed crystal, in revPBE+D3."], "in_general": "The cell is strained slightly along each independent direction, its atoms are relaxed, and the elastic constants are read from the stresses, in the ground state's own method and magnetic order. The moduli are Hill's means for a dense polycrystal at 0 K. They say how a perfect crystal gives at first, and nothing of when it yields or breaks. Our DFT code, VASP or ABINIT gives the forces and stresses, and our own scripts fit the constants to them. Outside our DFT code they also relax the atoms, and they correct VASP's stress for its cutoff."}, "notes": ["Our DFT code strained the relaxed crystal, in revPBE+D3."], "structure": {"cell": {"a": 8.921, "b": 5.52, "c": 7.212}, "sites": [["Ba", "4c", 0.1844, 0.25, 0.158], ["S", "4c", 0.0631, 0.25, 0.6887], ["O", "4c", 0.1867, 0.25, 0.5487], ["O", "4c", 0.4123, 0.25, 0.8974], ["O", "8d", 0.08, 0.0292, 0.8107]], "relaxed_in": "revPBE+D3", "starting_structure": "a measured one from the Crystallography Open Database"}, "values": {"bulk_modulus_in_GPa": 51, "shear_modulus_in_GPa": 18, "Young's_modulus_in_GPa": 49}, "notes_on_the_results": {"notes": ["Elastic constants in GPa (atoms relaxed under strains of about 1%, x along a and y in the plane of a and b): C₁₁ = 84.9, C₁₂ = 44.8, C₁₃ = 31.9, C₂₂ = 73.2, C₂₃ = 27.9, C₃₃ = 98.0, C₄₄ = 6.9, C₅₅ = 26.8, C₆₆ = 21.4.", "A polycrystal, by Hill's mean: bulk modulus 51.5 GPa, shear modulus 18.5 GPa, Young's modulus 49.4 GPa, Poisson's ratio 0.34."]}, "run_times": {"this_calculation": ["Our DFT code, revPBE+D3 relaxation in a fixed cell for the elastic constants, 7 runs (24 atoms, 48 k-points): from 11 s (6 steps) to 31 s (8 steps) on 16 vCPUs, summing to 2.6 min."]}}